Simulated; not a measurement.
{"formula": "ZnF2", "space_group": "P4_2/mnm", "property": "quasiparticle band gap", "method": {"name": "G₀W₀ from r²SCAN, without phonons or spin–orbit coupling, but for the values that name the coupling", "program": "dft", "known_error": "In ZnO that is probably partly because our basis is incomplete."}, "notes": ["For the gap with spin–orbit coupling, each band edge is moved as the coupling moves it in r²SCAN.", "Excitons absorb light below this gap: in our calculations on halides by 0.1 eV in a network with a narrow gap, as in PbI₂, and by 0.5 to 2.3 eV where the gap is wide or the complexes are separate, as in NaCl, LiF and Cs₂TiBr₆.", "The DFT code gives the quasiparticle levels, and our own scripts extrapolate them in plane waves and k-points and interpolate them onto a denser mesh of k-points."], "caution": "Some of these results are doubtful; see the notes after them.", "structure": {"cell": {"a": 4.703, "c": 3.127}, "sites": [["Zn", "2a", 0, 0, 0], ["F", "4f", 0.3032, 0.3032, 0]], "relaxed_in": "r²SCAN", "starting_structure": "a measured one from the Crystallography Open Database"}, "values": {"band_gap_eV": 7.99, "gap_type": "direct, or nearly so", "valence_top_at": "Γ", "conduction_bottom_at": "Γ", "least_direct_gap_eV": 7.99, "numerical_error_eV": 0.1, "quasiparticle_weight_at_valence_top": 0.81, "quasiparticle_weight_at_conduction_bottom": 0.88, "gap_between_the_same_states_in_r²SCAN_eV": 4.28, "gap_between_the_same_states_with_bare_exchange_eV": 17.7, "band_gap_with_spin_orbit_eV": 7.98, "least_direct_gap_with_spin_orbit_eV": 7.98}, "measured": ["Measured: band gap 7.0 eV."], "ground_state": {"method": "r²SCAN", "program": "dft", "energy_above_hull_meV_per_atom": 0, "band_gap_eV": 4.28, "magnetic_order": "none"}, "notes_on_the_results": {"notes": ["Other k-points, in another valley or along a flat band, lie so near an edge in energy that whether the gap is direct is too close to tell. Taken at face value, the valence band is 0.01 eV lower at R than at Γ.", "On 128 k-points, with the screening and the empty bands cut off at 100 eV, G₀W₀'s gap is an unconverged 7.83 eV. Extrapolating the mesh, from 64 and 128 points, changes that by −0.01 eV. Extrapolating the basis, by runs with harder PAW files and cutoffs of up to 400 eV on a coarser mesh, and by a remainder that is fitted to higher cutoffs in small cells, changes it by +0.17 eV. The numerical error is about ±0.10 eV, mostly from the basis.", "Leaving out phonons usually makes so wide a gap wider than the real one, but G₀W₀ itself can fall short here, and the two errors then partly cancel: against measured gaps with the phonons' narrowing removed, G₀W₀ from r²SCAN was 0.3 eV too narrow in MgO and 0.9 in LiF.", "Spin–orbit coupling changes r²SCAN's gap by under 0.02 eV."]}, "run_times": {"this_property": ["G₀W₀@r²SCAN quasiparticle energies with their ground state, 5 runs (6 atoms): from 6 s (16 k-points, 183 bands, 100 eV screening cutoff) to 25 s (16 k-points, 692 bands, 260 eV screening cutoff) on 4 vCPUs (AMD EPYC), summing to 74 s.", "G₀W₀@r²SCAN quasiparticle energies with their ground state (6 atoms, 16 k-points, 1,290 bands, 400 eV screening cutoff): 19 s on 16 vCPUs (AMD EPYC).", "r²SCAN single point with band energies (6 atoms, 128 k-points, bands at 21 k-points): 5 s on 4 vCPUs (AMD EPYC).", "r²SCAN+SOC single point with band energies (6 atoms, 128 k-points, with a search for the band edges over many further k-points): 7 s on 16 vCPUs (AMD EPYC).", "Together these used 12 vCPU-minutes."]}}